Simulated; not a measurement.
{"formula": "KInSiSe2S", "space_group": "C2/m", "property": "Bader charges", "method": {"name": "r²SCAN+rVV10, with Bader's analysis of the density", "program": "our DFT code", "known_error": "In our tests on over 100 crystals, our DFT code's and VASP's mean charges of an element differed by 0.01 e in the median, and by about 0.3 e at most, in perchlorates, where our DFT code's match a calculation with all the electrons."}, "notes": ["A Bader charge is not an oxidation state: in a salt it's usually smaller, and in an alloy it also counts how the atoms share the space.", "Our own script averages the atoms' charges, and gives any maximum of the density on a bond between two like atoms of a non-metal or metalloid to those atoms.", "The remaining notes are on the crystal's structure and ground state.", "The gap in r²SCAN+rVV10 is typically 20 to 30% too narrow, by our tests."], "values": {"mean_charges_e": {"K": 0.83, "In": 0.6, "Si": 2.43, "Se": -1.22, "S": -1.43}, "mean_basin_volumes_Å3": {"K": 22.1, "In": 29.7, "Si": 7.2, "Se": 38.3, "S": 32.0}}, "structure": {"cell": {"a": 12.748, "b": 6.695, "c": 9.455, "beta": 123.76}, "sites": [["K", "4i", 0.2202, 0, 0.835], ["In", "4i", 0.3857, 0, 0.599], ["Si", "4i", 0.1066, 0, 0.1775], ["Se", "4i", 0.0958, 0, 0.4048], ["Se", "4i", 0.306, 0, 0.2446], ["S", "4g", 0, 0.2416, 0]], "relaxed_in": "r²SCAN+rVV10", "starting_structure": "a calculated one from the Open Quantum Materials Database"}, "ground_state": {"method": "r²SCAN+rVV10", "program": "our DFT code", "energy_above_hull_meV_per_atom": 87, "magnetic_order": "none"}, "run_times": {"this_property": ["Our DFT code, r²SCAN+rVV10 single point with Bader charges (12 atoms, 120 k-points): 16 s on 16 vCPUs (Intel Xeon)."]}}